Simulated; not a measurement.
{"subject": "Diffusion of Ga along the Σ3 (112)[1-10] symmetric tilt boundary of Al (fcc)", "series": ["Solutes and the host's own atoms diffusing along the Σ3 (112)[1-10] symmetric tilt boundary of Al (fcc), in which the moving element changes", "Diffusion of Ga along grain boundaries of Al (fcc), in which the boundary changes", "Diffusion of Ga along the Σ3 (112)[1-10] symmetric tilt boundary of metals, in which the host changes"], "method": "Plane-wave PAW r²SCAN, at a cutoff of 360 eV, with no spin–orbit coupling, zero-point energy, tunnelling or entropy. The periodic cell has 128 sites and one defect, 8.9 Å from its images. Its size is fixed, as are the atoms at its second boundary, 13.4 Å away. The perfect crystal's cell has 108 sites, and meshes that are about as dense. A learned potential proposed the defect's forms and the hops between them, some of several atoms at once, within about 4.5 Å of the boundary. An optimiser of ours then relaxed on r²SCAN's forces the forms that might be lowest, and the forms and saddles of the lowest routes, aiming at 0.03 eV/Å, on 4 k-points and with a Gaussian smearing of 0.25 eV. Those runs had no spin. Hops in which atoms pass from site to site in a ring round the cell were left out. Each relaxed hop was traced from end to end, in steps that move no atom by more than about 1 Å, so a short one may have no points but its ends and its top. No frequencies were calculated. Each energy is a single point on 26 k-points, with a search for lower electronic states, extrapolated from a smearing of 0.15 eV. There the program solves a few k-points and interpolates to the rest, and the search's trials take a coarser mesh. The other methods are such single points on r²SCAN's deciding structures, on 26 k-points, scaled to their own volume of Al: PBEsol (300 eV, lengths × 1.0048) and RPBE (300 eV, lengths × 1.0177). Lengths, charges and moments are r²SCAN's. A route is a chain of hops that carries Ga on without end, at least partly along the named direction, and its migration barrier is its highest point over that defect's lowest form. A guest and its vacancy or extra atom travel together, within about half the cell's width, so routes on which they part are left out. Each activation energy counts from the lowest state in its own cell, so where the boundary binds the mover it can have a higher one than the crystal and still carry more. An activation energy adds the cost of forming that defect from the lowest state of Ga in the same cell, with the host's atoms taken from or given to the perfect crystal.", "known_errors": "In random cases without a gap, a second search, twice as hard and on another potential, changed the easiest direction's value by 0.03 eV on average (2% of the mean value), and by over 0.1 eV in 4 of 32, and the other direction's by 0.02 eV on average (1% of the mean value), and by over 0.1 eV in 3 of 32. In tests, mostly of metals' grain boundaries, a new search in a cell of about twice the area changed the easiest direction's value by 0.15 eV on average (8% of the mean value), and by over 0.1 eV in 7 of 12, and the other direction's by 0.13 eV on average (6% of the mean value), and by over 0.1 eV in 3 of 11. One ordered boundary or interface at 0 K isn't a real one, which is more disordered and has many routes.", "lab_check": "This sort missed its lab check, of activation energies in metals. Differences between guests in one metal were off by 0.41 eV, or 148% of their measured size. Differences between metals' self-diffusion were off by 0.50 eV, or 54% of their measured size. Most guests' measurements are of the triple product, which includes segregation, and were compared with the route's top over the guest in the perfect crystal. The median of three of our higher-energy boundaries stood for a polycrystal. Each was taken in its easiest direction, though a real polycrystal needs the harder ones too.", "clean_boundary": {"method": "r²SCAN", "crystal": "fcc", "sigma": 3, "disorientation_deg": 60.0, "energy_J_m2": 0.508, "excess_volume_A": 0.34, "work_of_separation_J_m2": 1.65, "roomiest_hole_radius_A": 2.2, "roomiest_hole_radius_in_the_bulk_A": 2.0, "repeat_in_coincidence_cells": 1, "found_by": "A search of 2,424 trials on interatomic potentials, ranked by the learned PET-MAD, varied the grains' slide, the boundary's number of atoms and its repeat, at the crystal's composition. r²SCAN relaxed the lowest candidates, and this is the lowest of those that ended soundly, or the simplest that ties with it."}, "in_the_perfect_crystal": [{"defect": "Ga on a site", "searched": {"PET-MAD": {"starts": 5, "forms": 1}, "r²SCAN": {"forms": 1}}, "forms": [{"form": "A", "Ga": {"neighbours_A": {"Al": [2.83, 2.83, 2.83, 2.83, 2.83, 2.83, 2.83, 2.83, 2.83, 2.83, 2.83, 2.84]}, "next_atom_beyond_those_A": 3.99, "Voronoi_volume_A3": 16.1, "from_the_nearest_Al_site_A": 0.0}, "over_the_lowest_form_eV": {"r²SCAN": 0.0}}], "lowest_form_over_the_lowest_state_of_Ga_here_eV": {"r²SCAN": 0.0, "PBEsol": 0.0, "RPBE": 0.0}}, {"defect": "Ga in place of Al, with one Al vacancy", "searched": {"PET-MAD": {"starts": 20, "forms": 8, "paths": 22}, "r²SCAN": {"forms": 4, "paths": 3, "further_tops_looked_at": 3}}, "forms": [{"form": "A", "Ga": {"neighbours_A": {"Al": [2.76, 2.76, 2.77, 2.77, 2.83, 2.84, 2.87, 2.87, 2.87, 2.87, 2.9]}, "next_atom_beyond_those_A": 3.9, "Voronoi_volume_A3": 17.3, "from_the_nearest_Al_site_A": 0.1}, "emptiest_Al_site_before_it_was_emptied": {"neighbours_A": {"Al": [2.82, 2.82, 2.82, 2.82, 2.82, 2.82, 2.82, 2.82, 2.82, 2.82, 2.82, 2.82]}, "next_atom_beyond_those_A": 3.99, "Voronoi_volume_A3": 15.9}, "nearest_atom_to_that_site_now_A": 2.73, "Ga_to_that_A": 2.73, "over_the_lowest_form_eV": {"r²SCAN": 0.0}}, {"form": "B", "Ga": {"neighbours_A": {"Al": [2.83, 2.83, 2.83, 2.83, 2.83, 2.83, 2.83, 2.83, 2.85, 2.85, 2.85, 2.85]}, "next_atom_beyond_those_A": 3.99, "Voronoi_volume_A3": 16.2, "from_the_nearest_Al_site_A": 0.0}, "emptiest_Al_site_before_it_was_emptied": {"neighbours_A": {"Al": [2.82, 2.82, 2.82, 2.82, 2.82, 2.82, 2.82, 2.82, 2.82, 2.82, 2.82, 2.82]}, "next_atom_beyond_those_A": 3.99, "Voronoi_volume_A3": 15.9}, "nearest_atom_to_that_site_now_A": 2.78, "Ga_to_that_A": 8.47, "over_the_lowest_form_eV": {"r²SCAN": 0.09}}, {"form": "C", "Ga": {"neighbours_A": {"Al": [2.82, 2.83, 2.83, 2.83, 2.83, 2.83, 2.83, 2.83, 2.84, 2.84, 2.85, 2.86]}, "next_atom_beyond_those_A": 3.99, "Voronoi_volume_A3": 16.1, "from_the_nearest_Al_site_A": 0.0}, "emptiest_Al_site_before_it_was_emptied": {"neighbours_A": {"Al": [2.82, 2.82, 2.82, 2.82, 2.82, 2.82, 2.82, 2.82, 2.82, 2.82, 2.82, 2.82]}, "next_atom_beyond_those_A": 3.99, "Voronoi_volume_A3": 15.9}, "nearest_atom_to_that_site_now_A": 2.77, "Ga_to_that_A": 4.89, "over_the_lowest_form_eV": {"r²SCAN": 0.09}}], "lowest_form_over_the_lowest_state_of_Ga_here_eV": {"r²SCAN": 0.64, "PBEsol": 0.69, "RPBE": 0.56}, "main_hops": [{"hop": 1, "between_forms": ["A", "A"], "atoms_that_move_A": [["Ga", 2.63]], "Ga_at_the_top": {"neighbours_A": {"Al": [2.56, 2.56, 2.56, 2.56]}, "next_atom_beyond_those_A": 3.09, "Voronoi_volume_A3": 19.9}, "top_over_its_two_ends_eV": {"r²SCAN": [0.45, 0.45]}, "top_over_the_lowest_form_eV": {"r²SCAN": 0.45}}, {"hop": 2, "between_forms": ["A", "C"], "atoms_that_move_A": [["Al", 2.72]], "Al_at_the_top": {"neighbours_A": {"Al": [2.58, 2.58, 2.59, 2.59, 3.04, 3.05, 3.07, 3.07]}, "next_atom_beyond_those_A": 3.68, "Voronoi_volume_A3": 19.9}, "top_over_its_two_ends_eV": {"r²SCAN": [0.78, 0.68]}, "top_over_the_lowest_form_eV": {"r²SCAN": 0.78}}], "lowest_route_in_any_direction": {"hops_in_a_repeat": 7, "repeat_A": 2.83, "highest_hop": 2, "migration_barrier_eV": {"r²SCAN": 0.78, "PBEsol": 0.63, "RPBE": 0.61}}}, {"defect": "Ga as an interstitial, or on a site beside an interstitial Al atom", "not_calculated": "The learned potential put this defect's forms, and any routes that it found, over 1 eV above another's."}], "at_the_boundary": [{"defect": "Ga on a site", "searched": {"PET-MAD": {"starts": 26, "forms": 10}, "r²SCAN": {"forms": 6}}, "forms": [{"form": "A", "Ga": {"height_A": 0.52, "neighbours_A": {"Al": [2.7, 2.7, 2.77, 2.79, 2.8, 2.8, 2.8, 2.84, 2.84, 3.21, 3.25]}, "next_atom_beyond_those_A": 3.91, "Voronoi_volume_A3": 17.3, "from_the_nearest_Al_site_A": 0.03}, "over_the_lowest_form_eV": {"r²SCAN": 0.0}}, {"form": "B", "Ga": {"height_A": 0.67, "neighbours_A": {"Al": [2.8, 2.81, 2.83, 2.83, 2.83, 2.83, 2.83, 2.84, 2.87, 2.87, 3.33]}, "next_atom_beyond_those_A": 3.98, "Voronoi_volume_A3": 17.6, "from_the_nearest_Al_site_A": 0.13}, "over_the_lowest_form_eV": {"r²SCAN": 0.02}}, {"form": "C", "Ga": {"height_A": 2.07, "neighbours_A": {"Al": [2.77, 2.8, 2.82, 2.82, 2.82, 2.83, 2.83, 2.84, 2.84, 2.86, 2.87]}, "next_atom_beyond_those_A": 3.95, "Voronoi_volume_A3": 16.8, "from_the_nearest_Al_site_A": 0.02, "Bader_charge_e": -0.87}, "over_the_lowest_form_eV": {"r²SCAN": 0.03}}], "lowest_form_over_the_lowest_state_of_Ga_here_eV": {"r²SCAN": 0.0, "PBEsol": 0.0, "RPBE": 0.0}}, {"defect": "Ga in place of Al, with one Al vacancy", "searched": {"PET-MAD": {"starts": 210, "forms": 195, "paths": 655}, "r²SCAN": {"forms": 33, "paths": 27, "further_tops_looked_at": 50}}, "forms": [{"form": "A", "Ga": {"height_A": 0.4, "neighbours_A": {"Al": [2.62, 2.73, 2.8, 2.82, 2.83, 2.86, 2.88, 2.89, 3.0, 3.05]}, "next_atom_beyond_those_A": 3.94, "Voronoi_volume_A3": 18.4, "from_the_nearest_Al_site_A": 0.13}, "emptiest_Al_site_before_it_was_emptied": {"height_A": 1.68, "neighbours_A": {"Al": [2.7, 2.7, 2.75, 2.75, 2.76, 2.77, 2.77, 2.81, 2.81, 2.82, 2.82]}, "next_atom_beyond_those_A": 3.82, "Voronoi_volume_A3": 15.6}, "nearest_atom_to_that_site_now_A": 2.55, "Ga_to_that_A": 2.59, "over_the_lowest_form_eV": {"r²SCAN": 0.0}}, {"form": "B", "Ga": {"height_A": 2.2, "neighbours_A": {"Al": [2.72, 2.74, 2.86, 2.88, 2.89, 2.9, 2.9, 2.9, 2.93, 3.04]}, "next_atom_beyond_those_A": 3.68, "Voronoi_volume_A3": 18.9, "from_the_nearest_Al_site_A": 0.1}, "emptiest_Al_site_before_it_was_emptied": {"height_A": 1.68, "neighbours_A": {"Al": [2.7, 2.7, 2.75, 2.75, 2.76, 2.77, 2.77, 2.81, 2.81, 2.82, 2.82]}, "next_atom_beyond_those_A": 3.82, "Voronoi_volume_A3": 15.6}, "nearest_atom_to_that_site_now_A": 2.58, "Ga_to_that_A": 2.68, "over_the_lowest_form_eV": {"r²SCAN": 0.03}}, {"form": "C", "Ga": {"height_A": 1.69, "neighbours_A": {"Al": [2.61, 2.69, 2.7, 2.72, 2.75, 2.76, 2.76, 2.79, 2.83, 2.87]}, "next_atom_beyond_those_A": 3.79, "Voronoi_volume_A3": 16.1, "from_the_nearest_Al_site_A": 0.06}, "emptiest_Al_site_before_it_was_emptied": {"height_A": 1.68, "neighbours_A": {"Al": [2.7, 2.7, 2.75, 2.75, 2.76, 2.77, 2.77, 2.81, 2.81, 2.82, 2.82]}, "next_atom_beyond_those_A": 3.82, "Voronoi_volume_A3": 15.6}, "nearest_atom_to_that_site_now_A": 2.57, "Ga_to_that_A": 2.77, "over_the_lowest_form_eV": {"r²SCAN": 0.04}}, {"form": "D", "Ga": {"height_A": 2.07, "neighbours_A": {"Al": [2.76, 2.76, 2.78, 2.79, 2.83, 2.83, 2.84, 2.85, 2.88, 2.89]}, "next_atom_beyond_those_A": 3.91, "Voronoi_volume_A3": 18.4, "from_the_nearest_Al_site_A": 0.08, "Bader_charge_e": -0.85}, "emptiest_Al_site_before_it_was_emptied": {"height_A": 2.07, "neighbours_A": {"Al": [2.78, 2.79, 2.81, 2.81, 2.81, 2.82, 2.82, 2.83, 2.83, 2.84, 2.84]}, "next_atom_beyond_those_A": 3.96, "Voronoi_volume_A3": 16.7}, "nearest_atom_to_that_site_now_A": 2.74, "Ga_to_that_A": 2.74, "over_the_lowest_form_eV": {"r²SCAN": 0.14}}, {"form": "E", "Ga": {"height_A": 2.06, "neighbours_A": {"Al": [2.77, 2.77, 2.81, 2.81, 2.82, 2.83, 2.83, 2.85, 2.85, 2.85, 2.92]}, "next_atom_beyond_those_A": 3.95, "Voronoi_volume_A3": 16.8, "from_the_nearest_Al_site_A": 0.04}, "emptiest_Al_site_before_it_was_emptied": {"height_A": 0.5, "neighbours_A": {"Al": [2.7, 2.7, 2.78, 2.79, 2.79, 2.8, 2.8, 2.82, 2.82, 3.14, 3.14]}, "next_atom_beyond_those_A": 3.92, "Voronoi_volume_A3": 17.1}, "nearest_atom_to_that_site_now_A": 2.59, "Ga_to_that_A": 3.96, "over_the_lowest_form_eV": {"r²SCAN": 0.22}}, {"form": "F", "Ga": {"height_A": 0.52, "neighbours_A": {"Al": [2.69, 2.71, 2.76, 2.78, 2.78, 2.8, 2.81, 2.83, 2.84, 3.16, 3.18]}, "next_atom_beyond_those_A": 3.89, "Voronoi_volume_A3": 17.1, "from_the_nearest_Al_site_A": 0.04, "Bader_charge_e": -0.94}, "emptiest_Al_site_before_it_was_emptied": {"height_A": 0.65, "neighbours_A": {"Al": [2.79, 2.81, 2.81, 2.82, 2.82, 2.82, 2.82, 2.85, 2.86, 2.86, 3.14]}, "next_atom_beyond_those_A": 3.97, "Voronoi_volume_A3": 17.3}, "nearest_atom_to_that_site_now_A": 2.28, "Ga_to_that_A": 4.2, "over_the_lowest_form_eV": {"r²SCAN": 0.23}}, {"form": "G", "Ga": {"height_A": 1.93, "neighbours_A": {"Al": [2.77, 2.78, 2.79, 2.79, 2.8, 2.89, 2.89, 2.93, 2.96, 2.98, 3.09]}, "next_atom_beyond_those_A": 3.78, "Voronoi_volume_A3": 18.0, "from_the_nearest_Al_site_A": 0.35}, "emptiest_Al_site_before_it_was_emptied": {"height_A": 1.14, "neighbours_A": {"Al": [2.8, 2.8, 2.82, 2.82, 2.82, 2.82, 2.84, 2.84, 2.9, 2.9, 2.92]}, "next_atom_beyond_those_A": 3.69, "Voronoi_volume_A3": 17.3}, "nearest_atom_to_that_site_now_A": 2.37, "Ga_to_that_A": 4.59, "over_the_lowest_form_eV": {"r²SCAN": 0.24}}, {"form": "H", "Ga": {"height_A": 2.18, "neighbours_A": {"Al": [2.78, 2.8, 2.82, 2.82, 2.82, 2.83, 2.84, 2.93, 2.94, 3.01, 3.12]}, "next_atom_beyond_those_A": 3.71, "Voronoi_volume_A3": 18.1, "from_the_nearest_Al_site_A": 0.03}, "emptiest_Al_site_before_it_was_emptied": {"height_A": 1.14, "neighbours_A": {"Al": [2.8, 2.8, 2.82, 2.82, 2.82, 2.82, 2.84, 2.84, 2.9, 2.9, 2.92]}, "next_atom_beyond_those_A": 3.69, "Voronoi_volume_A3": 17.3}, "nearest_atom_to_that_site_now_A": 2.73, "Ga_to_that_A": 3.68, "over_the_lowest_form_eV": {"r²SCAN": 0.25}}, {"form": "I", "Ga": {"height_A": 0.55, "neighbours_A": {"Al": [2.69, 2.69, 2.71, 2.75, 2.76, 2.84, 2.84, 2.86, 2.86, 2.93, 3.06]}, "next_atom_beyond_those_A": 3.9, "Voronoi_volume_A3": 16.5, "from_the_nearest_Al_site_A": 0.14, "Bader_charge_e": -1.02}, "emptiest_Al_site_before_it_was_emptied": {"height_A": 0.65, "neighbours_A": {"Al": [2.79, 2.81, 2.81, 2.82, 2.82, 2.82, 2.82, 2.85, 2.86, 2.86, 3.14]}, "next_atom_beyond_those_A": 3.97, "Voronoi_volume_A3": 17.3}, "nearest_atom_to_that_site_now_A": 2.28, "Ga_to_that_A": 4.3, "over_the_lowest_form_eV": {"r²SCAN": 0.27}}, {"form": "J", "Ga": {"height_A": 1.1, "neighbours_A": {"Al": [2.79, 2.8, 2.8, 2.81, 2.83, 2.85, 2.88, 2.88, 2.93, 2.95, 2.96]}, "next_atom_beyond_those_A": 3.72, "Voronoi_volume_A3": 17.8, "from_the_nearest_Al_site_A": 0.03}, "emptiest_Al_site_before_it_was_emptied": {"height_A": 2.2, "neighbours_A": {"Al": [2.77, 2.77, 2.82, 2.82, 2.82, 2.82, 2.85, 2.92, 2.92, 2.99, 3.14]}, "next_atom_beyond_those_A": 3.69, "Voronoi_volume_A3": 17.8}, "nearest_atom_to_that_site_now_A": 2.69, "Ga_to_that_A": 3.66, "over_the_lowest_form_eV": {"r²SCAN": 0.29}}], "lowest_form_over_the_lowest_state_of_Ga_here_eV": {"r²SCAN": 0.51, "PBEsol": 0.52, "RPBE": 0.43}, "main_hops": [{"hop": 1, "between_forms": ["D", "D"], "atoms_that_move_A": [["Ga", 2.66]], "Ga_at_the_top": {"height_A": 1.77, "neighbours_A": {"Al": [2.64, 2.65, 2.71, 2.74, 2.77, 2.96, 2.99, 3.08]}, "next_atom_beyond_those_A": 3.37, "Voronoi_volume_A3": 19.9, "Bader_charge_e": -0.83}, "top_over_its_two_ends_eV": {"r²SCAN": [0.22, 0.22]}, "top_over_the_lowest_form_eV": {"r²SCAN": 0.37}}, {"hop": 2, "between_forms": ["E", "D"], "atoms_that_move_A": [["Al", 2.73]], "Al_at_the_top": {"height_A": 1.58, "neighbours_A": {"Al": [2.75, 2.77, 2.81, 2.85, 2.91, 2.93, 3.18, 3.2, 3.39, 3.41, 3.44], "Ga": [2.87]}, "next_atom_beyond_those_A": 3.65, "Voronoi_volume_A3": 20.2}, "top": "A saddle that converged only to 0.18 eV/Å.", "top_over_its_two_ends_eV": {"r²SCAN": [0.22, 0.29]}, "top_over_the_lowest_form_eV": {"r²SCAN": 0.44}}, {"hop": 3, "between_forms": ["one that isn't listed", "G"], "atoms_that_move_A": [["Al", 2.3]], "Al_at_the_top": {"height_A": 0.24, "neighbours_A": {"Al": [2.64, 2.67, 2.73, 2.79, 2.84, 2.89]}, "next_atom_beyond_those_A": 3.28, "Voronoi_volume_A3": 21.1}, "top_over_the_lowest_form_eV": {"r²SCAN": 0.45}}, {"hop": 4, "between_forms": ["E", "G"], "atoms_that_move_A": [["Al", 2.31]], "Al_at_the_top": {"height_A": 0.26, "neighbours_A": {"Al": [2.64, 2.68, 2.73, 2.8, 2.84, 2.87]}, "next_atom_beyond_those_A": 3.28, "Voronoi_volume_A3": 21.1}, "top_over_its_two_ends_eV": {"r²SCAN": [0.3, 0.28]}, "top_over_the_lowest_form_eV": {"r²SCAN": 0.52}}, {"hop": 5, "between_forms": ["J", "H"], "atoms_that_move_A": [["Ga", 3.64]], "Ga_at_the_top": {"height_A": 0.89, "neighbours_A": {"Al": [2.56, 2.62, 2.62, 2.73, 2.91, 3.01, 3.07, 3.08]}, "next_atom_beyond_those_A": 3.35, "Voronoi_volume_A3": 20.8}, "top_over_its_two_ends_eV": {"r²SCAN": [0.25, 0.28]}, "top_over_the_lowest_form_eV": {"r²SCAN": 0.54}}, {"hop": 6, "between_forms": ["A", "one that isn't listed"], "atoms_that_move_A": [["Al", 2.54]], "Al_at_the_top": {"height_A": 0.74, "neighbours_A": {"Al": [2.62, 2.7, 2.78, 2.82, 2.98, 3.09, 3.13, 3.32], "Ga": [2.76]}, "next_atom_beyond_those_A": 3.44, "Voronoi_volume_A3": 20.2}, "top_over_the_lowest_form_eV": {"r²SCAN": 0.54}}, {"hop": 7, "between_forms": ["one that isn't listed", "H"], "atoms_that_move_A": [["Al", 2.72]], "Al_at_the_top": {"height_A": 0.21, "neighbours_A": {"Al": [2.63, 2.67, 2.8, 2.83, 2.91], "Ga": [2.71]}, "next_atom_beyond_those_A": 3.24, "Voronoi_volume_A3": 21.1, "Bader_charge_e": 0.08}, "top_over_the_lowest_form_eV": {"r²SCAN": 0.56}}, {"hop": 8, "between_forms": ["I", "F"], "atoms_that_move_A": [["Al", 2.77]], "Al_at_the_top": {"height_A": 0.37, "neighbours_A": {"Al": [2.62, 2.66, 2.68, 2.76, 2.87, 2.88, 2.93, 3.06, 3.2]}, "next_atom_beyond_those_A": 3.41, "Voronoi_volume_A3": 19.4}, "top_over_its_two_ends_eV": {"r²SCAN": [0.3, 0.33]}, "top_over_the_lowest_form_eV": {"r²SCAN": 0.56}}, {"hop": 9, "between_forms": ["one that isn't listed", "one that isn't listed"], "atoms_that_move_A": [["Al", 2.78]], "Al_at_the_top": {"height_A": 0.36, "neighbours_A": {"Al": [2.61, 2.66, 2.78, 2.82, 2.88, 2.97, 3.12, 3.28], "Ga": [2.65]}, "next_atom_beyond_those_A": 3.35, "Voronoi_volume_A3": 19.2}, "top_over_the_lowest_form_eV": {"r²SCAN": 0.57}}], "lowest_route_along_[1-10]": {"hops_in_a_repeat": 7, "repeat_A": {"[1-10]": 2.83, "[11-1]": 0.0}, "highest_hop": 4, "migration_barrier_eV": {"r²SCAN": 0.52, "PBEsol": 0.47, "RPBE": 0.45}}, "lowest_route_along_[11-1]": {"hops_in_a_repeat": 23, "repeat_A": {"[1-10]": 0.0, "[11-1]": 6.92}, "highest_hop": 9, "migration_barrier_eV": {"r²SCAN": 0.57, "PBEsol": 0.47, "RPBE": 0.46}}}, {"defect": "Ga as an interstitial, or on a site beside an interstitial Al atom", "searched": {"PET-MAD": {"starts": 163, "forms": 48, "paths": 1020}, "r²SCAN": {"forms": 7, "paths": 10, "further_tops_looked_at": 11}}, "forms": [{"form": "A", "Ga": {"height_A": 0.64, "neighbours_A": {"Al": [2.41, 2.5, 2.5, 2.68, 2.68, 2.71, 2.71, 2.71]}, "next_atom_beyond_those_A": 3.33, "Voronoi_volume_A3": 15.0, "from_the_nearest_Al_site_A": 1.88}, "over_the_lowest_form_eV": {"r²SCAN": 0.0}}, {"form": "B", "Ga": {"height_A": 0.6, "neighbours_A": {"Al": [2.58, 2.62, 2.68, 2.73, 2.74, 2.78, 2.9, 2.97, 2.99, 3.0]}, "next_atom_beyond_those_A": 3.52, "Voronoi_volume_A3": 16.9, "from_the_nearest_Al_site_A": 0.38}, "Al_atom_farthest_off_a_site": {"height_A": 0.55, "neighbours_A": {"Al": [2.46, 2.5, 2.63, 2.69, 2.72, 2.72, 2.82, 3.03], "Ga": [2.62]}, "next_atom_beyond_those_A": 3.41, "Voronoi_volume_A3": 15.3, "from_the_nearest_Al_site_A": 1.84}, "Ga_to_that_A": 2.62, "host_atoms_well_off_their_sites": 1, "over_the_lowest_form_eV": {"r²SCAN": 0.24}}, {"form": "C", "Ga": {"height_A": 0.53, "neighbours_A": {"Al": [2.71, 2.73, 2.74, 2.76, 2.77, 2.81, 2.82, 2.85, 2.89, 3.28, 3.29]}, "next_atom_beyond_those_A": 3.93, "Voronoi_volume_A3": 17.5, "from_the_nearest_Al_site_A": 0.06}, "Al_atom_farthest_off_a_site": {"height_A": 0.61, "neighbours_A": {"Al": [2.46, 2.49, 2.61, 2.64, 2.68, 2.73, 2.75, 2.76, 3.02]}, "next_atom_beyond_those_A": 3.32, "Voronoi_volume_A3": 15.2, "from_the_nearest_Al_site_A": 1.86}, "Ga_to_that_A": 4.4, "host_atoms_well_off_their_sites": 1, "over_the_lowest_form_eV": {"r²SCAN": 0.27}}], "lowest_form_over_the_lowest_state_of_Ga_here_eV": {"r²SCAN": 0.62, "PBEsol": 0.54, "RPBE": 0.56}, "main_hops": [{"hop": 1, "between_forms": ["A", "A"], "atoms_that_move_A": [["Ga", 2.86]], "Ga_at_the_top": {"height_A": 0.47, "neighbours_A": {"Al": [2.38, 2.48, 2.54, 2.55, 2.6]}, "next_atom_beyond_those_A": 2.98, "Voronoi_volume_A3": 16.4}, "top_over_its_two_ends_eV": {"r²SCAN": [0.43, 0.43]}, "top_over_the_lowest_form_eV": {"r²SCAN": 0.43}}, {"hop": 2, "between_forms": ["C", "A"], "atoms_that_move_A": [["Al", 2.72], ["Ga", 2.5], ["Al", 2.31]], "Ga_at_the_top": {"height_A": 0.37, "neighbours_A": {"Al": [2.61, 2.66, 2.72, 2.76, 2.82, 2.86, 2.91, 3.01, 3.02, 3.06]}, "next_atom_beyond_those_A": 3.51, "Voronoi_volume_A3": 17.9}, "top_over_its_two_ends_eV": {"r²SCAN": [0.4, 0.67]}, "top_over_the_lowest_form_eV": {"r²SCAN": 0.67}}, {"hop": 3, "between_forms": ["one that isn't listed", "one that isn't listed"], "atoms_that_move_A": [["Al", 2.9]], "Al_at_the_top": {"height_A": 0.43, "neighbours_A": {"Al": [2.44, 2.49, 2.6, 2.6, 2.69, 2.93, 2.94]}, "next_atom_beyond_those_A": 3.11, "Voronoi_volume_A3": 16.6}, "top_over_the_lowest_form_eV": {"r²SCAN": 0.71}}, {"hop": 4, "between_forms": ["C", "B"], "atoms_that_move_A": [["Al", 2.84]], "Al_at_the_top": {"height_A": 0.48, "neighbours_A": {"Al": [2.42, 2.51, 2.6, 2.6, 2.67, 2.92, 2.96]}, "next_atom_beyond_those_A": 3.2, "Voronoi_volume_A3": 16.7}, "top_over_its_two_ends_eV": {"r²SCAN": [0.47, 0.5]}, "top_over_the_lowest_form_eV": {"r²SCAN": 0.74}}], "lowest_route_along_[1-10]": {"hops_in_a_repeat": 1, "repeat_A": {"[1-10]": 2.82, "[11-1]": 0.0}, "highest_hop": 1, "migration_barrier_eV": {"r²SCAN": 0.43, "PBEsol": 0.33, "RPBE": 0.29}}, "lowest_route_along_[11-1]": {"hops_in_a_repeat": 7, "repeat_A": {"[1-10]": 0.0, "[11-1]": 6.92}, "highest_hop": 4, "migration_barrier_eV": {"r²SCAN": 0.74, "PBEsol": 0.6, "RPBE": 0.49}}}], "result": {"in the perfect crystal": {"carried_in_r²SCAN_by": "Ga in place of Al, with one Al vacancy", "activation_energy_eV": {"r²SCAN": 1.42, "PBEsol": 1.32, "RPBE": 1.17}}, "along [1-10]": {"carried_in_r²SCAN_by": "Ga in place of Al, with one Al vacancy", "activation_energy_eV": {"r²SCAN": 1.04, "PBEsol": 0.87, "RPBE": 0.85}}, "along [11-1]": {"carried_in_r²SCAN_by": "Ga in place of Al, with one Al vacancy", "activation_energy_eV": {"r²SCAN": 1.08, "PBEsol": 0.99, "RPBE": 0.89}}, "segregation_energy_eV_negative_if_bound": {"r²SCAN": -0.18, "PBEsol": -0.1, "RPBE": -0.12}, "easiest_top_over_the_lowest_state_in_the_perfect_crystal_eV": {"r²SCAN": 0.86, "PBEsol": 0.77, "RPBE": 0.73}, "easiest_direction_less_the_perfect_crystal_eV": {"r²SCAN": -0.38, "PBEsol": -0.45, "RPBE": -0.32}, "agreement": "The methods agree on the sign. In r²SCAN, PBEsol and RPBE the activation energy is lower along the boundary. They span 0.13 eV, or 29% of the largest.", "with_the_segregation_energy_counted": {"about": "That difference plus the segregation energy is the change in the activation energy of the flux of Ga, while it's dilute and in equilibrium with the perfect crystal. A strongly bound one soon fills its sites, and then gains less.", "easiest_direction_less_the_perfect_crystal_eV": {"r²SCAN": -0.56, "PBEsol": -0.55, "RPBE": -0.43}, "agreement": "The methods agree on the sign. In r²SCAN, PBEsol and RPBE that flux has a lower activation energy along the boundary. They span 0.13 eV, or 23% of the largest."}, "log10_rates": {"about": "The common logarithm of (kT/h) exp(−E/kT), per second, with that activation energy as E. The prefactor is assumed, and entropies and correlation are left out, so it may be off by a few powers of ten.", "at_100_C": {"easiest direction": {"r²SCAN": -1.2, "PBEsol": 1.1, "RPBE": 1.4, "spread": 2.6}, "perfect crystal": {"r²SCAN": -6.3, "PBEsol": -4.9, "RPBE": -2.9, "spread": 3.4}}, "at_400_C": {"easiest direction": {"r²SCAN": 5.4, "PBEsol": 6.6, "RPBE": 6.8, "spread": 1.4}, "perfect crystal": {"r²SCAN": 2.5, "PBEsol": 3.3, "RPBE": 4.4, "spread": 1.9}}}}, "structures": {"of": "Ga in place of Al, with one Al vacancy, at the boundary, relaxed in r²SCAN", "cell_A": [[5.6493, 6.9189, 0.0], [-5.6493, 6.9189, 0.0], [0.0, 0.0, 26.7754]], "boundary_at_z_A": 13.39, "symbols": "Al Al Al Al Al Al Al Al Al Al Al Al Al Al Al Al Al Al Al Al Al Al Al Al Al Al Al Al Al Al Al Al Al Al Al Al Al Al Al Al Al Al Al Al Al Al Al Al Al Al Al Al Al Al Al Al Al Al Al Al Al Al Al Al Al Al Al Al Al Al Al Al Al Al Al Al Al Al Al Al Al Al Al Al Al Al Al Al Al Al Al Al Al Al Al Al Al Al Al Al Al Al Al Al Al Al Al Al Al Al Al Al Al Al Al Al Al Al Al Al Al Al Al Al Al Al Ga", "lowest_form_A": [[-0.71, 11.77, 0.65], [-2.12, 9.58, 1.68], [-2.12, 13.43, 25.64], [-0.71, 8.85, 26.27], [2.12, 4.85, 0.65], [0.71, 2.66, 1.68], [0.71, 6.51, 25.64], [2.12, 1.93, 26.27], [2.12, 11.77, 0.65], [0.71, 9.58, 1.68], [0.71, 13.43, 25.64], [2.12, 8.85, 26.27], [4.94, 11.77, 0.65], [3.53, 9.58, 1.68], [3.53, 13.43, 25.64], [4.94, 8.85, 26.27], [-0.71, 7.24, 2.22], [-2.12, 11.91, 3.16], [-0.7, 9.59, 4.06], [-2.12, 7.27, 4.77], [-0.71, 11.9, 5.62], [-2.13, 9.58, 6.47], [-0.72, 7.28, 7.26], [-2.13, 11.89, 8.08], [-0.72, 9.58, 8.9], [-2.14, 7.27, 9.75], [-0.73, 11.89, 10.51], [-2.14, 9.58, 11.33], [-0.73, 7.31, 12.27], [-2.1, 9.02, 14.05], [-2.1, 13.46, 15.57], [-0.72, 8.92, 16.46], [-2.1, 11.16, 17.37], [-0.72, 13.46, 18.11], [-2.13, 8.84, 18.96], [-0.71, 11.16, 19.82], [-2.12, 13.46, 20.62], [-0.71, 8.85, 21.42], [-2.12, 11.15, 22.26], [-0.7, 13.46, 23.1], [-2.12, 8.84, 23.86], [-0.7, 11.15, 24.7], [2.12, 0.32, 2.22], [0.7, 4.99, 3.15], [2.12, 2.67, 4.06], [0.7, 0.36, 4.77], [2.11, 4.98, 5.62], [0.7, 2.66, 6.47], [2.1, 0.36, 7.27], [0.7, 4.97, 8.07], [2.1, 2.67, 8.9], [0.68, 0.35, 9.76], [2.11, 4.97, 10.52], [0.68, 2.66, 11.33], [2.1, 0.38, 12.3], [0.67, 4.96, 12.89], [0.7, 2.07, 14.04], [2.11, 4.26, 15.07], [0.69, 6.6, 15.54], [2.1, 1.91, 16.5], [0.69, 4.24, 17.43], [2.11, 6.54, 18.12], [0.7, 1.91, 18.97], [2.12, 4.24, 19.81], [0.7, 6.54, 20.61], [2.12, 1.93, 21.42], [0.71, 4.24, 22.26], [2.12, 6.54, 23.1], [0.71, 1.92, 23.86], [2.13, 4.23, 24.7], [2.12, 7.24, 2.22], [0.71, 11.91, 3.16], [2.12, 9.59, 4.06], [0.7, 7.28, 4.77], [2.11, 11.9, 5.62], [0.7, 9.58, 6.47], [2.11, 7.28, 7.27], [0.69, 11.89, 8.08], [2.1, 9.59, 8.91], [0.69, 7.27, 9.75], [2.08, 11.9, 10.53], [0.68, 9.58, 11.33], [2.09, 7.29, 12.3], [0.63, 11.83, 13.0], [0.67, 9.05, 14.04], [2.1, 11.17, 15.09], [0.66, 13.45, 15.53], [2.11, 8.82, 16.51], [0.66, 11.16, 17.38], [2.1, 13.46, 18.11], [0.7, 8.84, 18.96], [2.1, 11.16, 19.81], [0.7, 13.46, 20.62], [2.11, 8.85, 21.42], [0.71, 11.16, 22.26], [2.12, 13.46, 23.1], [0.71, 8.84, 23.86], [2.12, 11.15, 24.7], [4.94, 7.24, 2.22], [3.53, 11.91, 3.16], [4.94, 9.59, 4.06], [3.53, 7.27, 4.77], [4.93, 11.9, 5.62], [3.52, 9.58, 6.47], [4.93, 7.27, 7.27], [3.51, 11.89, 8.07], [4.93, 9.58, 8.9], [3.52, 7.27, 9.76], [4.92, 11.89, 10.48], [3.51, 9.58, 11.33], [4.92, 7.28, 12.31], [3.51, 11.88, 12.9], [3.52, 8.97, 14.05], [4.93, 11.17, 15.08], [3.52, 13.52, 15.55], [4.93, 8.83, 16.51], [3.52, 11.15, 17.43], [4.93, 13.49, 18.09], [3.52, 8.84, 18.98], [4.94, 11.16, 19.83], [3.53, 13.46, 20.61], [4.94, 8.85, 21.42], [3.53, 11.15, 22.26], [4.94, 13.46, 23.1], [3.53, 8.84, 23.86], [4.95, 11.15, 24.69], [-2.1, 11.83, 12.99]], "top_of_the_easiest_route_A": [[-0.71, 11.77, 0.65], [-2.12, 9.58, 1.68], [-2.12, 13.43, 25.64], [-0.71, 8.85, 26.27], [2.12, 4.85, 0.65], [0.71, 2.66, 1.68], [0.71, 6.51, 25.64], [2.12, 1.93, 26.27], [2.12, 11.77, 0.65], [0.71, 9.58, 1.68], [0.71, 13.43, 25.64], [2.12, 8.85, 26.27], [4.94, 11.77, 0.65], [3.53, 9.58, 1.68], [3.53, 13.43, 25.64], [4.94, 8.85, 26.27], [-0.7, 7.25, 2.2], [-2.12, 11.92, 3.14], [-0.71, 9.61, 4.05], [-2.12, 7.3, 4.75], [-0.72, 11.94, 5.61], [-2.13, 9.62, 6.46], [-0.72, 7.32, 7.24], [-2.15, 11.93, 8.07], [-0.72, 9.63, 8.88], [-2.16, 7.31, 9.67], [-0.71, 11.94, 10.46], [-0.81, 7.4, 12.11], [-2.02, 11.8, 12.87], [-2.17, 8.89, 14.03], [-0.7, 11.06, 15.05], [-2.16, 13.4, 15.58], [-0.75, 8.76, 16.53], [-2.17, 11.1, 17.39], [-0.74, 13.4, 18.13], [-2.15, 8.8, 18.98], [-0.73, 11.11, 19.82], [-2.13, 13.42, 20.63], [-0.72, 8.81, 21.43], [-2.12, 11.13, 22.27], [-0.71, 13.44, 23.11], [-2.12, 8.82, 23.86], [-0.7, 11.14, 24.7], [2.12, 0.33, 2.2], [0.7, 5.0, 3.15], [2.12, 2.69, 4.05], [0.7, 0.38, 4.75], [2.1, 5.01, 5.61], [0.69, 2.7, 6.45], [2.1, 0.4, 7.23], [0.68, 5.02, 8.07], [2.09, 2.73, 8.88], [0.68, 0.43, 9.7], [2.06, 5.08, 10.58], [0.66, 2.76, 11.37], [2.04, 0.44, 12.17], [0.66, 1.9, 14.06], [2.05, 4.17, 14.96], [0.66, 6.49, 15.76], [2.09, 1.85, 16.53], [0.67, 4.16, 17.39], [2.1, 6.48, 18.16], [0.68, 1.86, 18.97], [2.1, 4.19, 19.82], [0.7, 6.5, 20.64], [2.1, 1.9, 21.43], [0.7, 4.21, 22.27], [2.12, 6.52, 23.11], [0.7, 1.9, 23.86], [2.12, 4.22, 24.7], [2.12, 7.25, 2.2], [0.7, 11.92, 3.15], [2.12, 9.61, 4.05], [0.7, 7.3, 4.75], [2.11, 11.93, 5.6], [0.7, 9.62, 6.45], [2.1, 7.32, 7.24], [0.7, 11.93, 8.04], [2.1, 9.63, 8.9], [0.69, 7.34, 9.73], [2.1, 11.94, 10.48], [0.7, 9.63, 11.35], [1.34, 6.17, 13.13], [0.72, 11.96, 12.9], [0.67, 8.78, 14.02], [2.1, 11.05, 15.02], [0.68, 13.4, 15.64], [2.09, 8.76, 16.54], [0.69, 11.08, 17.42], [2.09, 13.41, 18.15], [0.68, 8.78, 18.99], [2.11, 11.11, 19.82], [0.69, 13.42, 20.62], [2.11, 8.81, 21.43], [0.7, 11.13, 22.27], [2.11, 13.44, 23.11], [0.71, 8.82, 23.86], [2.12, 11.14, 24.7], [4.94, 7.25, 2.2], [3.53, 11.92, 3.14], [4.94, 9.61, 4.05], [3.52, 7.3, 4.76], [4.93, 11.94, 5.61], [3.52, 9.62, 6.46], [4.92, 7.32, 7.25], [3.53, 11.93, 8.06], [4.92, 9.64, 8.89], [3.49, 7.33, 9.72], [4.95, 11.95, 10.56], [3.5, 9.63, 11.35], [4.86, 7.33, 12.16], [3.5, 12.02, 12.9], [3.45, 8.8, 14.0], [4.97, 11.09, 14.92], [3.5, 13.4, 15.62], [4.89, 8.77, 16.5], [3.52, 11.09, 17.38], [4.9, 13.4, 18.18], [3.51, 8.79, 18.98], [4.92, 11.1, 19.82], [3.52, 13.42, 20.64], [4.93, 8.81, 21.43], [3.53, 11.12, 22.27], [4.94, 13.44, 23.11], [3.53, 8.82, 23.86], [4.94, 11.14, 24.7], [-2.2, 9.64, 11.29]]}, "run_times": ["search for forms and paths on the learned potential PET-MAD, 26 runs (107 to 129 atoms): 1 to 1,800 s each on 8 vCPUs (AMD EPYC, Intel Xeon).", "search for forms and paths on the learned potential PET-MAD, 2 runs (127 to 129 atoms): 1,907 to 6,410 s each on 16 vCPUs (AMD EPYC).", "force constants on the learned potential PET-MAD, from which DFT's optimiser starts, 29 runs (127 to 129 atoms): 36 to 207 s each on 8 vCPUs (AMD EPYC, Intel Xeon).", "r²SCAN relaxations of forms, paths and saddles in the DFT code, 38 runs (127 to 129 atoms): 8 to 129 s each on one H100.", "r²SCAN single point, with a search for lower electronic states, in the DFT code, 31 runs (107 to 129 atoms): 13 to 29 s each on one H100.", "PBEsol stresses of the perfect crystal, for its lattice, in the DFT code (1 atoms): 4 s on 16 vCPUs (AMD EPYC).", "PBEsol single point, with a search for lower electronic states, in the DFT code, 12 runs (107 to 129 atoms): 11 to 18 s each on one H100.", "RPBE stresses of the perfect crystal, for its lattice, in the DFT code (1 atoms): 4 s on 16 vCPUs (AMD EPYC).", "RPBE single point, with a search for lower electronic states, in the DFT code, 11 runs (127 to 129 atoms): 13 to 22 s each on one H100.", "PBEsol single point, with a search for lower electronic states, in the DFT code, 3 runs (107 to 128 atoms): 13 to 16 s each on one H200.", "RPBE single point, with a search for lower electronic states, in the DFT code, 4 runs (107 to 128 atoms): 10 to 16 s each on one H200.", "r²SCAN relaxations of forms, paths and saddles in the DFT code, 6 runs (107 to 108 atoms): 83 to 190 s each on 8 vCPUs (AMD EPYC).", "r²SCAN single point, with a search for lower electronic states, in the DFT code, 5 runs (107 to 108 atoms): 12 to 23 s each on one H200.", "r²SCAN single point, with a search for lower electronic states, in the DFT code (108 atoms): 119 s on 8 vCPUs (AMD EPYC).", "PBEsol single point, with a search for lower electronic states, in the DFT code (108 atoms): 39 s on 8 vCPUs (AMD EPYC).", "RPBE single point, with a search for lower electronic states, in the DFT code (108 atoms): 50 s on 8 vCPUs (AMD EPYC)."]}